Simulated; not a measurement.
{"material": "amorphous SiO₂/largely crystalline HfO₂ with an oxide layer of 50% Dy and 50% Nb", "family": "dipole layers between amorphous silica and largely crystalline hafnia", "design": {"dopant": "Dy", "codopant": "Nb", "share": 50}, "added_cations_1e14_per_cm2": {"Dy": 3.63, "Nb": 3.63}, "method": "Learned potentials made this structure. NEP89 quenched the two films, and PET-MAD relaxed them, and then, with every mass set to 25 u, melted the middle of the stack at 5000 K, held it at 3200 K for 4.5 ps, cooled it to 1400 K in 9 ps and then to 100 K, and relaxed it. r²SCAN in our DFT code at 500 eV (PAW, Γ point, dipole correction) then relaxed it for up to 12 steps, towards 0.12 eV/Å. Atoms tagged 0 stayed where the potentials put them, and those tagged 2 moved as one body. The undoped stacks' and crystalline oxides' values were calculated beforehand in our DFT code, with the same PAW files. A threshold shift is the vacuum step of a blank, which is the same stack with a layer of HfO₂, less this stack's. The learned potential is poor for open 4f shells, so it melted Y in place of Dy, and only the DFT relaxation tells the two apart. There Dy is trivalent, with its 4f electrons held in the core, so their levels are left out of the gap.", "check_against_measurements": "This method missed its check: for six elements, differences between mean shifts were 0.32 V off, where 0.25 was allowed and predicting no change gives 0.44. That supports a large change's direction, and not its size. The other quantities are unchecked. Measured with Dy alone, in other stacks: about −0.25 V from a 1 nm cap, of which an unknown share reached the interface (Van Elshocht et al., Journal of Vacuum Science and Technology B 27, 209, 2009). No measured shift was compared for Nb.", "limits": "There is no silicon channel, gate metal or fixed charge, and the layer was put at the interface by hand. The potentials have no explicit long-range electrostatics. PET-MAD's energies favour large dipoles more than r²SCAN's do, so it probably exaggerates differences between layers. The slab's free faces can set its gap. The melt's height is fixed by an assumed volume for each oxide, which the added thickness mostly repeats.", "note": "This is one small glass. Its step scatters from glass to glass by 0.6 to 1.2 V, depending on the layer, so only the mean of many is a prediction. A state's shares are as our DFT code divides it among the atoms, and another division would give other shares.", "caution": "Some of these results are doubtful; see the notes after them.", "zero_of_the_shifts": "The blank only adds HfO₂ to HfO₂, which should shift nothing, yet its vacuum step lies 0.26 ± 0.05 V from that of the stack with no layer, for an unknown cause. So the zero of these shifts is unsure by about that much, and those from the blank were mostly more negative than the measured ones.", "threshold_shift_of_all_cells_V": {"mean": -0.308, "standard_error": 0.074, "cells": 126, "mean_from_the_stack_with_no_layer": -0.041}, "r2SCAN": {"vacuum_step_hafnia_less_silica_eV": -0.035, "slab_gap_eV": 2.916, "highest_filled_state_shares": {"Si": 0.0, "O": 0.95, "Hf": 0.04, "Dy": 0.0, "Nb": 0.0}, "lowest_empty_state_shares": {"Si": 0.01, "O": 0.34, "Hf": 0.0, "Dy": 0.02, "Nb": 0.63}, "threshold_shift_V": -2.057, "largest_force_left_eV_per_angstrom": 0.106, "dopants": {"Dy": {"effective_coordination_number": 5.33, "oxygen_bond_angstrom": 2.253, "share_of_its_oxygens_on_Si": 0.48, "share_of_its_oxygens_on_Hf": 0.33}, "Nb": {"effective_coordination_number": 4.1, "oxygen_bond_angstrom": 1.869, "share_of_its_oxygens_on_Si": 0.25, "share_of_its_oxygens_on_Hf": 0.38}}, "Si_O_Si_bridges": 43, "oxygens_on_one_Si": 10, "O_O_bonds": 0}, "structure_from_the_learned_potentials": {"cell_angstrom": [10.5, 10.5, 30.0], "elements": "Si O Si Si Si O O O O Si O O Si O O O O O Si O O Si O O Si Si O Si O Si O O O O Si O O Si O Si O O O Si Si O Si Si Si O Si O O O Si O O O O O O O O Si O O O O O Si O O O Hf Hf Hf Hf Hf Hf O Hf O Hf O O O O O Hf Hf O O O O Hf O O O Hf O O O O O Hf O O O O Hf Hf Hf Hf O O O O O O O O Hf O Hf O O O Hf O O O O Hf O O O O Hf O Hf O O Hf O O O Dy Nb O Dy Nb Dy O O O O O O O O O Nb Nb Dy O O O O", "tags": "111101100011101111100011001001100010010001111001001111000110010000110111121221211111212122211222211112121211212212112211112112211122112222221222111111111111111111111111", "positions_angstrom": [[7.546, 0.06, 10.862], [5.984, 0.497, 10.533], [5.541, 7.264, 11.599], [2.158, 7.034, 9.624], [8.864, 7.868, 6.578], [0.386, 4.576, 12.272], [1.242, 5.756, 9.994], [5.533, 2.681, 6.915], [7.373, 4.471, 6.275], [2.384, 2.802, 9.13], [2.268, 9.718, 12.693], [8.953, 4.019, 10.732], [4.428, 4.571, 11.735], [10.433, 10.126, 8.806], [3.513, 9.971, 10.235], [8.605, 1.019, 10.043], [7.915, 9.019, 10.348], [3.551, 1.938, 9.938], [7.581, 7.626, 9.56], [9.747, 3.645, 5.626], [7.304, 3.575, 8.719], [9.928, 2.061, 6.006], [4.818, 6.021, 12.321], [6.81, 7.519, 12.559], [4.35, 5.27, 9.035], [6.373, 3.944, 7.425], [2.27, 7.839, 11.015], [0.784, 9.171, 7.794], [3.167, 4.187, 8.916], [9.266, 4.425, 12.312], [8.759, 5.901, 12.868], [6.188, 0.344, 5.896], [8.029, 0.079, 7.742], [1.421, 7.861, 8.479], [1.367, 4.501, 11.022], [2.064, 2.247, 7.667], [4.922, 0.519, 8.249], [4.249, 2.111, 13.416], [10.311, 8.581, 6.657], [8.949, 4.845, 6.408], [3.718, 6.763, 9.114], [0.077, 0.744, 13.697], [1.595, 4.226, 16.382], [8.471, 4.626, 9.312], [4.542, 0.648, 9.792], [1.906, 10.106, 7.11], [2.13, 1.106, 6.534], [5.946, 1.804, 15.799], [5.07, 1.144, 6.749], [5.334, 5.141, 7.766], [3.152, 9.077, 11.509], [5.58, 7.664, 17.046], [3.905, 5.872, 15.44], [8.099, 6.121, 9.868], [7.746, 10.481, 6.136], [3.649, 1.097, 5.95], [9.071, 6.394, 5.902], [5.171, 4.688, 10.305], [4.926, 3.28, 12.535], [9.815, 1.931, 7.635], [0.899, 1.515, 5.535], [4.161, 8.781, 14.821], [9.45, 4.824, 7.965], [9.256, 0.728, 8.574], [8.181, 7.773, 8.062], [7.981, 8.925, 5.696], [2.839, 4.509, 11.668], [5.991, 4.625, 17.14], [8.751, 1.072, 5.419], [7.634, 6.69, 13.752], [6.002, 7.413, 10.054], [1.162, 3.128, 10.129], [0.538, 9.106, 18.595], [7.258, 9.226, 24.152], [2.061, 7.672, 19.079], [9.008, 6.642, 23.053], [5.505, 1.39, 23.051], [3.789, 5.039, 20.389], [5.506, 6.64, 23.054], [8.915, 5.952, 16.39], [7.356, 5.3, 20.426], [2.244, 7.724, 16.979], [9.15, 2.253, 18.885], [9.668, 9.025, 16.29], [2.005, 0.021, 24.522], [2.033, 3.866, 20.796], [0.261, 5.233, 22.574], [1.729, 0.135, 15.84], [0.257, 9.229, 24.153], [2.006, 6.64, 23.058], [0.253, 10.483, 22.569], [1.955, 1.096, 20.995], [0.421, 3.591, 18.851], [3.754, 10.478, 22.567], [0.257, 3.976, 24.155], [7.258, 2.503, 22.763], [2.004, 2.827, 24.578], [5.463, 6.413, 20.898], [5.531, 7.743, 19.203], [5.461, 1.129, 20.899], [9.104, 6.266, 20.988], [9.008, 8.078, 24.58], [7.667, 0.156, 12.484], [5.506, 0.019, 24.524], [7.327, 10.252, 20.358], [0.258, 7.759, 22.763], [5.676, 3.966, 20.24], [7.203, 6.485, 18.853], [9.004, 0.019, 24.528], [3.739, 10.145, 20.497], [9.008, 1.391, 23.052], [3.757, 9.226, 24.151], [0.186, 10.14, 20.484], [2.006, 8.08, 24.581], [7.277, 1.476, 19.006], [7.007, 9.174, 18.655], [7.258, 10.476, 22.567], [3.756, 7.752, 22.766], [4.655, 0.629, 13.095], [9.484, 1.129, 16.834], [1.962, 9.047, 20.672], [5.366, 2.256, 19.224], [0.256, 2.511, 22.76], [2.026, 2.373, 19.467], [0.43, 1.053, 18.873], [7.258, 7.753, 22.764], [9.004, 5.269, 24.524], [0.034, 4.898, 17.254], [8.988, 9.179, 20.548], [5.295, 1.989, 17.22], [5.507, 2.827, 24.577], [3.753, 5.226, 22.571], [0.234, 5.076, 20.469], [3.598, 3.586, 18.778], [7.254, 5.227, 22.569], [3.756, 2.504, 22.764], [5.504, 5.268, 24.527], [3.755, 3.975, 24.154], [9.008, 2.827, 24.58], [2.004, 1.392, 23.049], [4.613, 8.545, 12.023], [5.507, 8.078, 24.578], [7.257, 3.975, 24.152], [2.006, 5.27, 24.534], [8.791, 3.909, 20.068], [1.978, 6.378, 20.827], [3.748, 4.077, 16.568], [0.217, 10.245, 17.052], [3.766, 6.315, 18.851], [8.54, 1.385, 14.195], [7.477, 4.582, 16.182], [5.968, 9.463, 13.762], [2.598, 2.145, 13.531], [6.577, 0.434, 15.254], [4.671, 2.496, 14.962], [8.814, 3.246, 13.279], [9.144, 1.214, 20.791], [0.475, 6.186, 18.723], [7.216, 2.782, 15.442], [3.619, 1.097, 19.084], [5.559, 9.125, 20.73], [1.795, 0.492, 13.986], [3.91, 7.55, 16.153], [7.884, 7.909, 17.038], [3.775, 8.841, 18.913], [7.67, 7.968, 14.748], [8.849, 3.656, 17.311], [6.895, 5.497, 14.585]]}, "structure_after_r2SCAN": {"cell_angstrom": [10.5, 10.5, 30.0], "elements": "Si O Si Si Si O O O O Si O O Si O O O O O Si O O Si O O Si Si O Si O Si O O O O Si O O Si O Si O O O Si Si O Si Si Si O Si O O O Si O O O O O O O O Si O O O O O Si O O O Hf Hf Hf Hf Hf Hf O Hf O Hf O O O O O Hf Hf O O O O Hf O O O Hf O O O O O Hf O O O O Hf Hf Hf Hf O O O O O O O O Hf O Hf O O O Hf O O O O Hf O O O O Hf O Hf O O Hf O O O Dy Nb O Dy Nb Dy O O O O O O O O O Nb Nb Dy O O O O", "tags": "111101100011101111100011001001100010010001111001001111000110010000110111121221211111212122211222211112121211212212112211112112211122112222221222111111111111111111111111", "positions_angstrom": [[7.586, 0.088, 10.832], [6.045, 0.583, 10.53], [5.628, 7.274, 11.783], [2.196, 7.096, 9.669], [8.864, 7.868, 6.578], [0.482, 4.556, 12.308], [1.329, 5.799, 10.092], [5.533, 2.681, 6.915], [7.373, 4.471, 6.275], [2.384, 2.802, 9.13], [2.483, 9.839, 12.81], [9.102, 4.082, 10.651], [4.521, 4.545, 11.756], [10.433, 10.126, 8.806], [3.652, 9.977, 10.328], [8.64, 1.062, 10.031], [7.933, 9.048, 10.311], [3.557, 1.935, 9.927], [7.571, 7.635, 9.574], [9.747, 3.645, 5.626], [7.304, 3.575, 8.719], [9.928, 2.061, 6.006], [4.853, 5.998, 12.367], [6.865, 7.461, 12.806], [4.35, 5.27, 9.035], [6.373, 3.944, 7.425], [2.366, 7.919, 11.052], [0.784, 9.171, 7.794], [3.167, 4.187, 8.916], [9.36, 4.499, 12.227], [8.916, 5.998, 12.731], [6.188, 0.344, 5.896], [8.029, 0.079, 7.742], [1.421, 7.861, 8.479], [1.463, 4.494, 11.057], [2.064, 2.247, 7.667], [4.922, 0.519, 8.249], [4.686, 2.216, 13.658], [10.311, 8.581, 6.657], [8.949, 4.845, 6.408], [3.718, 6.763, 9.114], [0.494, 1.03, 13.942], [2.452, 4.36, 16.632], [8.475, 4.636, 9.288], [4.589, 0.678, 9.804], [1.906, 10.106, 7.11], [2.13, 1.106, 6.534], [6.642, 1.91, 15.924], [5.07, 1.144, 6.749], [5.334, 5.141, 7.766], [3.284, 9.112, 11.623], [6.324, 7.905, 17.268], [4.695, 6.045, 15.783], [8.054, 6.114, 9.837], [7.746, 10.481, 6.136], [3.649, 1.097, 5.95], [9.071, 6.394, 5.902], [5.193, 4.696, 10.295], [5.141, 3.309, 12.556], [9.815, 1.931, 7.635], [0.899, 1.515, 5.535], [4.643, 8.869, 15.102], [9.45, 4.824, 7.965], [9.256, 0.728, 8.574], [8.181, 7.773, 8.062], [7.981, 8.925, 5.696], [2.933, 4.407, 11.701], [6.929, 4.606, 17.447], [8.751, 1.072, 5.419], [7.977, 6.742, 13.855], [6.043, 7.44, 10.218], [1.189, 3.144, 10.146], [1.223, 9.134, 18.923], [8.123, 9.404, 24.375], [2.857, 7.81, 19.38], [9.873, 6.82, 23.276], [6.37, 1.569, 23.274], [4.64, 5.204, 20.602], [6.37, 6.818, 23.277], [9.685, 6.01, 16.634], [8.198, 5.478, 20.631], [2.9, 7.886, 17.28], [10.026, 2.327, 19.094], [10.425, 8.954, 16.481], [2.869, 0.199, 24.745], [2.892, 4.029, 20.992], [1.126, 5.412, 22.797], [2.252, 0.215, 15.975], [1.122, 9.407, 24.376], [2.87, 6.819, 23.281], [1.118, 10.661, 22.792], [2.836, 1.269, 21.221], [1.247, 3.698, 19.081], [4.619, 10.656, 22.79], [1.122, 4.155, 24.378], [8.122, 2.682, 22.986], [2.869, 3.005, 24.801], [6.3, 6.592, 21.105], [6.364, 7.927, 19.435], [6.3, 1.318, 21.11], [9.954, 6.411, 21.202], [9.872, 8.256, 24.803], [7.817, 0.152, 12.43], [6.37, 0.197, 24.746], [8.15, 10.416, 20.572], [1.122, 7.937, 22.986], [6.514, 4.133, 20.46], [7.995, 6.638, 19.032], [9.869, 0.198, 24.75], [4.58, 10.325, 20.725], [9.872, 1.569, 23.275], [4.622, 9.405, 24.374], [1.03, 10.314, 20.734], [2.871, 8.259, 24.804], [8.098, 1.656, 19.243], [7.882, 9.291, 18.878], [8.123, 10.655, 22.79], [4.62, 7.931, 22.988], [4.947, 0.694, 13.336], [10.063, 0.927, 17.417], [2.801, 9.227, 20.907], [6.227, 2.427, 19.42], [1.121, 2.689, 22.983], [2.889, 2.514, 19.678], [1.377, 1.161, 19.075], [8.122, 7.932, 22.987], [9.868, 5.447, 24.747], [0.877, 4.997, 17.488], [9.811, 9.392, 20.874], [6.024, 2.091, 17.357], [6.371, 3.005, 24.8], [4.617, 5.404, 22.794], [1.054, 5.199, 20.694], [4.463, 3.748, 18.984], [8.119, 5.406, 22.792], [4.62, 2.682, 22.986], [6.369, 5.446, 24.75], [4.62, 4.154, 24.377], [9.873, 3.006, 24.803], [2.868, 1.571, 23.272], [4.722, 8.569, 12.195], [6.372, 8.256, 24.801], [8.121, 4.153, 24.375], [2.871, 5.448, 24.757], [9.597, 4.112, 20.152], [2.834, 6.536, 21.066], [4.592, 4.19, 16.81], [0.89, 10.175, 17.355], [4.586, 6.47, 19.034], [8.858, 1.435, 13.942], [8.348, 4.575, 16.397], [6.289, 9.507, 13.906], [3.064, 2.321, 13.95], [7.115, 0.528, 15.241], [5.419, 2.684, 15.058], [8.785, 3.313, 13.096], [10.042, 1.423, 20.987], [1.327, 6.275, 18.967], [8.004, 2.772, 15.612], [4.491, 1.253, 19.296], [6.402, 9.306, 20.946], [2.217, 0.641, 14.18], [4.588, 7.707, 16.516], [8.566, 7.966, 17.166], [4.58, 8.987, 19.142], [8.178, 8.06, 14.764], [9.803, 3.627, 17.365], [7.593, 5.528, 14.868]]}, "notes_on_the_results": {"known_limit": "Where our DFT code holds a lanthanide's 4f shell in the core, it uses pslibrary's PAW files with an added f projector. That projector was set by agreement with VASP, so a repeat in VASP isn't wholly independent. "}, "run_times": ["melt and quench of 2 cells with the learned potential PET-MAD, 64 runs (168 atoms): 1,987 to 5,715 s each on 4 vCPUs (AMD EPYC, Intel Xeon).", "r²SCAN relaxation in our DFT code, 127 runs (168 atoms): 121 to 622 s each on 16 vCPUs (AMD EPYC, Intel Xeon).", "HSE06 single point in our DFT code, 4 runs (168 atoms): 424 to 1,151 s each on 16 vCPUs (AMD EPYC, Intel Xeon)."]}